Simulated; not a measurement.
{"formula": "Y2Pt7Al12", "space_group": "P-6", "property": "orbital make-up of the electronic states", "method": {"name": "r²SCAN, with Löwdin's projections of the states", "program": "our DFT code", "known_error": "In our tests on 61 crystals, our DFT code and VASP agreed within 0.05 eV on a centre and 1 point on a share nine times in ten, but another choice of orbitals often changes a share by 10 to 60% of itself, and typically moves a centre by 0.1 eV, or by 0.3 for an early metal's d and 0.7 for a metal's p."}, "notes": ["Our DFT code projects the states on free atoms' orbitals, made orthogonal by Löwdin's method, and our own script averages over energy, so counts and shares are approximate.", "A shell's centre is the mean energy of the middle 80% of its filled states, over all its element's atoms, and its marks are the means around their 10% and 90% points. Its count includes its share of the bonds, so a formally empty shell has one too.", "Energies are from the Fermi level, and states are counted down to −12 eV, or −17 for Y 4d and Al 3p. A shell may have gaps between its marks, so its centre is a mean and needn't be a level. Weight in a distant band can pull a mark far out, and the centre too.", "Densities of states are of both spins, and are converged to about 5%, except beside narrow peaks and in dips. Those at the Fermi level are averaged over about 0.1 eV, so beside a steep edge they take in its tail.", "The rest of the states lies in shells that aren't named, such as most elements' outer s, or in no orbital, as between the atoms. Most metals' empty p shells aren't projected on, so their neighbours' counts and shares take in part of that weight.", "The d shell of Y is wide enough to take in part of the neighbours' states, so its weight in the filled states and at the Fermi level can be too high.", "These states are calculated without spin–orbit coupling, which would split Pt 5d."], "structure": {"cell": {"a": 9.883, "c": 4.146}, "sites": [["Y", "1a", 0, 0, 0], ["Y", "1d", "1/3", "2/3", 0.5], ["Pt", "1e", "2/3", "1/3", 0], ["Pt", "3j", 0.0338, 0.4553, 0], ["Pt", "3k", 0.243, 0.2291, 0.5], ["Al", "3j", 0.1396, 0.7528, 0], ["Al", "3j", 0.375, 0.1976, 0], ["Al", "3k", 0.0232, 0.2841, 0.5], ["Al", "3k", 0.5358, 0.415, 0.5]], "relaxed_in": "r²SCAN", "starting_structure": "a calculated one from the Alexandria database"}, "values": {"filled_shells": {"Y 4d": {"electrons_per_atom": 2.0, "centre_eV": -2.77, "lower_mark_eV": -6.6, "upper_mark_eV": -0.4}, "Pt 5d": {"electrons_per_atom": 9.0, "centre_eV": -4.43, "lower_mark_eV": -6.1, "upper_mark_eV": -2.7}, "Al 3p": {"electrons_per_atom": 2.2, "centre_eV": -4.2, "lower_mark_eV": -8.4, "upper_mark_eV": -0.7}}, "states_at_the_fermi_level_per_eV_per_atom": 0.19, "mean_states_per_eV_per_atom_in_ranges_from_the_fermi_level": {"−1.5 to 0 eV": 0.36, "−0.3 to 0 eV": 0.24, "0 to 0.3 eV": 0.2, "0 to 1.5 eV": 0.28}, "shares_at_the_fermi_level_percent": {"Al 3p": 46, "Pt 5d": 19, "Y 4d": 19, "the rest": 17}, "states_at_the_fermi_level_per_eV_per_atom_of_its_element": {"Y 4d": 0.38, "Pt 5d": 0.11, "Al 3p": 0.15}}, "ground_state": {"method": "r²SCAN", "program": "our DFT code", "energy_above_hull_meV_per_atom": 22, "magnetic_order": "none"}, "notes_on_the_results": {"notes": ["Within 1.5 eV of the Fermi level the density of states, per eV and atom and averaged over about 0.1 eV, is highest (0.45) at −0.75 eV. Within 1.5 eV of the Fermi level it is lowest (0.19) at +0.05 eV."]}, "run_times": {"this_property": ["Our DFT code, r²SCAN single point with density of states (21 atoms, 144 k-points, 1,024-point k-mesh for the density of states): 60 s on 16 vCPUs (AMD EPYC)."]}}